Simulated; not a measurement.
{"material": "amorphous Si₁O₀.₄₄N₁.₀₄ on Si", "family": "amorphous insulators on silicon, germanium and other cubic channels", "design": {"channel": "Si", "host": "Si", "guest": null, "share": 0.4, "nitrogen": 0.7}, "what": "one periodic stack of amorphous Si₁O₀.₄₄N₁.₀₄ and Si(001), with two interfaces", "formula": "N70O29Si147", "method": "A stack is periodic, with two abrupt interfaces on Si(001), and has no native oxide, interlayer, hydrogen or fixed charge. The insulator has just enough extra anions to take the electrons of the faces' cut bonds. The insulator was melted and quenched between the faces by the learned potential PET-MAD, with every mass set to 25 u, under restraints that keep the channel whole, its back bonds free of anions, the anions apart and the film unpolarised. Then r²SCAN relaxed it for up to about eight steps at one k-point, with the channel's inner planes held, and lined up the two sides by the potentials at their atoms. The insulator's edges are medians over 5 cells of the glass alone, which PET-MAD quenched and r²SCAN relaxed. They are from PBE0 with 1/ε∞ of exact exchange, in one snapshot of PET-MAD's zero-point and 300 K vibrations. The channel's edges are HSE06's at r²SCAN's lattice, with the valence edge raised as spin–orbit coupling raises r²SCAN's. The code is our DFT code, but for the channel's lattice and spin–orbit shift and the glass's ε∞, which are VASP's.", "check_against_measurements": {"summary": "This method failed its check, against internal photoemission from one group on 12 channels and photoemission from seven groups on silicon. Between channels, a change in the insulator's conduction edge over the channel's valence edge was 0.68 eV off (root mean square), where 0.5 was allowed and predicting no change gives 0.70. A change of insulator was 0.69 eV off for electrons, against 0.64, and 0.87 for holes, against 0.92. Without silica, both were about twice as far off as predicting no change. Against internal photoemission, the conduction edges of insulators other than silica lay 0.5 eV too low on silicon, on average, and 0.5 eV too high on germanium. Barriers for holes were 0.7 eV too high on average, and Al₂O₃'s and HfO₂'s on silicon 0.9 to 2.3 eV too high. Nine of the alloy channels weren't compared, SiGe among them. The channel's gap, which the barrier for electrons subtracts, is unchecked, as are the density, the permittivity and the bonds.", "properties": {}}, "caveats": ["The potential feels no long-range field, and it sets where the ions near the interface end up, and so the interface's dipole. Melting eight pairs again in r²SCAN moved their mean barriers by up to 0.7 eV, and the standard errors leave that out.", "A stack has a gap if r²SCAN gives it over 0.3 eV at its one k-point. The others are averaged in, and the mean is unsound if they are the majority.", "By our own rule, a cell is partly crystallised if its cations' strongest Bragg peak is over half a perfect crystal's. Glassy ones have 0.15 to 0.4 of it, and some lie between.", "The hybrid's gaps of these glasses can miss those of real films by about 2 eV either way. Silica's is 9.9 eV against a measured 8.9 (Afanas'ev and Stesmans, 2000)."], "against_photoemission": "This very pair wasn't compared. In the check's Si₀.₅₇Hf₀.₄₃O₁.₂₆N₀.₄₉ on Si, the insulator's conduction edge over the channel's valence edge is 0.38 eV above one group's measured value, and the barrier for holes is 0.60 eV above one group's measured value. Nitrogen moves the valence edge, and this design may miss by another amount.", "this_stack": {"electron_barrier_ev": null, "hole_barrier_ev": null, "r2scan_gap_at_one_k_point_ev": 0.078}, "mean_of_all_stacks": {"electron_barrier_ev": null, "hole_barrier_ev": null, "percent_with_a_gap": 20.0}, "partly_crystallised": false, "strongest_bragg_peak_of_the_cations": 0.282, "mean_atom_of_the_channel_faces": {"bonds_to_insulator_anions": 1.938, "bonds_to_insulator_cations": 0.188, "bonds_along_the_face": 0.0, "share_with_under_four_bonds": 0.062}, "largest_force_left_ev_angstrom": 0.075, "quench_ps": 13.8, "structure_from_learned_potential": {"lattice_angstrom": [[10.88, 0.0, 0.0], [0.0, 10.88, 0.0], [0.0, 0.0, 32.401]], "sites_fractional": [["Si", 0.0639, 0.0616, 0.4318], ["Si", 0.2571, 0.259, 0.4083], ["Si", 0.9906, 0.4673, 0.4234], ["Si", 0.2531, 0.7701, 0.4253], ["Si", 0.4791, 0.9553, 0.4346], ["Si", 0.7702, 0.2711, 0.4169], ["Si", 0.4878, 0.4727, 0.4164], ["Si", 0.7914, 0.7646, 0.4176], ["Si", 0.1223, 0.3796, 0.3716], ["Si", 0.388, 0.1098, 0.3808], ["Si", 0.1335, 0.8955, 0.3811], ["Si", 0.3672, 0.6262, 0.3818], ["Si", 0.6281, 0.3717, 0.3733], ["Si", 0.89, 0.1222, 0.3835], ["Si", 0.6266, 0.8744, 0.3847], ["Si", 0.8891, 0.6155, 0.3794], ["Si", 0.9973, 0.2453, 0.3352], ["Si", 0.257, 0.002, 0.3356], ["Si", 0.0062, 0.7584, 0.3387], ["Si", 0.2525, 0.5072, 0.3348], ["Si", 0.4992, 0.2432, 0.3357], ["Si", 0.754, 0.0002, 0.3403], ["Si", 0.5007, 0.7493, 0.3396], ["Si", 0.7542, 0.5034, 0.3355], ["Si", 0.125, 0.125, 0.2938], ["Si", 0.375, 0.375, 0.2938], ["Si", 0.125, 0.625, 0.2938], ["Si", 0.375, 0.875, 0.2938], ["Si", 0.625, 0.125, 0.2938], ["Si", 0.875, 0.375, 0.2938], ["Si", 0.625, 0.625, 0.2938], ["Si", 0.875, 0.875, 0.2938], ["Si", 0.0, 0.0, 0.2518], ["Si", 0.25, 0.25, 0.2518], ["Si", 0.0, 0.5, 0.2518], ["Si", 0.25, 0.75, 0.2518], ["Si", 0.5, 0.0, 0.2518], ["Si", 0.75, 0.25, 0.2518], ["Si", 0.5, 0.5, 0.2518], ["Si", 0.75, 0.75, 0.2518], ["Si", 0.125, 0.375, 0.2099], ["Si", 0.375, 0.125, 0.2099], ["Si", 0.125, 0.875, 0.2099], ["Si", 0.375, 0.625, 0.2099], ["Si", 0.625, 0.375, 0.2099], ["Si", 0.875, 0.125, 0.2099], ["Si", 0.625, 0.875, 0.2099], ["Si", 0.875, 0.625, 0.2099], ["Si", 0.0, 0.25, 0.1679], ["Si", 0.25, 0.0, 0.1679], ["Si", 0.0, 0.75, 0.1679], ["Si", 0.25, 0.5, 0.1679], ["Si", 0.5, 0.25, 0.1679], ["Si", 0.75, 0.0, 0.1679], ["Si", 0.5, 0.75, 0.1679], ["Si", 0.75, 0.5, 0.1679], ["Si", 0.125, 0.125, 0.1259], ["Si", 0.375, 0.375, 0.1259], ["Si", 0.125, 0.625, 0.1259], ["Si", 0.375, 0.875, 0.1259], ["Si", 0.625, 0.125, 0.1259], ["Si", 0.875, 0.375, 0.1259], ["Si", 0.625, 0.625, 0.1259], ["Si", 0.875, 0.875, 0.1259], ["Si", 0.9953, 0.0024, 0.0853], ["Si", 0.2527, 0.2498, 0.0834], ["Si", 0.9981, 0.5005, 0.0824], ["Si", 0.2505, 0.7471, 0.0856], ["Si", 0.4955, 0.0049, 0.0828], ["Si", 0.7413, 0.2609, 0.0832], ["Si", 0.4985, 0.502, 0.081], ["Si", 0.7466, 0.7532, 0.0812], ["Si", 0.1244, 0.368, 0.0416], ["Si", 0.369, 0.1264, 0.0379], ["Si", 0.1238, 0.8751, 0.0474], ["Si", 0.3681, 0.6271, 0.0398], ["Si", 0.6223, 0.3842, 0.0353], ["Si", 0.8721, 0.1334, 0.0453], ["Si", 0.6143, 0.8805, 0.0386], ["Si", 0.8839, 0.6368, 0.0395], ["Si", 0.0234, 0.2152, 1.0], ["Si", 0.2245, 0.9975, 0.9996], ["Si", 0.0331, 0.7511, 0.9961], ["Si", 0.2181, 0.5204, 0.0003], ["Si", 0.5176, 0.2305, 0.9941], ["Si", 0.7372, 0.0271, 0.0018], ["Si", 0.4381, 0.8006, 0.0002], ["Si", 0.7552, 0.5231, 0.9954], ["Si", 0.4572, 0.0954, 0.6048], ["O", 0.0991, 0.9938, 0.8198], ["N", 0.1614, 0.2637, 0.6632], ["N", 0.6322, 0.4239, 0.5391], ["N", 0.1418, 0.7247, 0.4611], ["N", 0.5707, 0.2195, 0.5933], ["N", 0.4667, 0.7627, 0.7859], ["N", 0.2499, 0.3149, 0.5074], ["N", 0.3157, 0.8878, 0.9747], ["Si", 0.3976, 0.518, 0.7948], ["Si", 0.6569, 0.5983, 0.6285], ["Si", 0.7515, 0.6775, 0.7025], ["O", 0.0154, 0.6318, 0.9124], ["O", 0.0693, 0.0385, 0.6327], ["Si", 0.7667, 0.1754, 0.6631], ["N", 0.2796, 0.5961, 0.7667], ["Si", 0.976, 0.0012, 0.9488], ["O", 0.4908, 0.2341, 0.494], ["N", 0.4034, 0.0211, 0.5615], ["N", 0.4069, 0.4778, 0.502], ["N", 0.0741, 0.4801, 0.469], ["N", 0.6295, 0.1256, 0.9785], ["N", 0.5335, 0.5119, 0.6141], ["N", 0.3515, 0.3658, 0.7999], ["N", 0.5453, 0.9608, 0.736], ["N", 0.8932, 0.216, 0.7619], ["N", 0.62, 0.157, 0.6853], ["Si", 0.1644, 0.1565, 0.8936], ["Si", 0.9919, 0.2805, 0.5634], ["N", 0.9484, 0.3465, 0.8775], ["Si", 0.9852, 0.9898, 0.8511], ["N", 0.1769, 0.274, 0.8596], ["O", 0.3793, 0.411, 0.8873], ["Si", 0.8778, 0.6966, 0.6249], ["Si", 0.9141, 0.3744, 0.7699], ["N", 0.711, 0.7554, 0.6226], ["O", 0.6675, 0.6411, 0.9834], ["N", 0.8807, 0.8152, 0.4531], ["N", 0.2921, 0.9098, 0.77], ["O", 0.3941, 0.89, 0.888], ["Si", 0.4556, 0.9203, 0.7768], ["O", 0.6337, 0.8464, 0.8847], ["N", 0.8857, 0.0781, 0.6813], ["Si", 0.5396, 0.3796, 0.5774], ["Si", 0.7882, 0.1351, 0.7926], ["Si", 0.8947, 0.1979, 0.8759], ["N", 0.7715, 0.0559, 0.6134], ["N", 0.8161, 0.0184, 0.953], ["N", 0.3238, 0.1309, 0.6332], ["N", 0.3768, 0.3831, 0.5794], ["Si", 0.3287, 0.323, 0.8506], ["N", 0.2277, 0.5024, 0.6309], ["Si", 0.5219, 0.2762, 0.7006], ["Si", 0.1637, 0.1507, 0.6238], ["O", 0.2254, 0.1558, 0.7792], ["Si", 0.5269, 0.9335, 0.8715], ["Si", 0.5625, 0.4905, 0.5005], ["O", 0.6469, 0.5976, 0.6809], ["N", 0.4251, 0.2043, 0.8576], ["N", 0.5467, 0.9981, 0.4824], ["Si", 0.8757, 0.3521, 0.9285], ["Si", 0.58, 0.0036, 0.6846], ["N", 0.0441, 0.4295, 0.7968], ["Si", 0.3847, 0.4567, 0.6263], ["N", 0.0214, 0.7457, 0.5245], ["N", 0.4231, 0.3553, 0.6656], ["O", 0.9077, 0.4505, 0.7269], ["Si", 0.5063, 0.9254, 0.5294], ["N", 0.5188, 0.992, 0.8214], ["Si", 0.9228, 0.9999, 0.6337], ["Si", 0.1723, 0.0161, 0.7759], ["N", 0.2597, 0.6966, 0.9081], ["Si", 0.3521, 0.8072, 0.9282], ["Si", 0.3133, 0.891, 0.5578], ["N", 0.3737, 0.3536, 0.4292], ["O", 0.1108, 0.1983, 0.5804], ["N", 0.3843, 0.2106, 0.7214], ["Si", 0.6104, 0.1442, 0.4894], ["Si", 0.6414, 0.3831, 0.7808], ["O", 0.0544, 0.9726, 0.4735], ["Si", 0.108, 0.6138, 0.4992], ["N", 0.4463, 0.2638, 0.9477], ["N", 0.8007, 0.5473, 0.6141], ["N", 0.0172, 0.0844, 0.897], ["Si", 0.1099, 0.4102, 0.6525], ["N", 0.8412, 0.2786, 0.5805], ["Si", 0.4227, 0.1589, 0.909], ["Si", 0.2551, 0.6385, 0.8589], ["O", 0.6941, 0.1952, 0.4521], ["N", 0.5731, 0.0784, 0.895], ["N", 0.8145, 0.46, 0.9545], ["Si", 0.5586, 0.6166, 0.9487], ["Si", 0.8497, 0.3962, 0.6173], ["O", 0.1784, 0.8695, 0.5761], ["Si", 0.1559, 0.5845, 0.9263], ["Si", 0.2929, 0.2754, 0.7593], ["Si", 0.5506, 0.1409, 0.837], ["N", 0.5538, 0.5193, 0.7851], ["O", 0.2039, 0.3779, 0.7369], ["N", 0.5362, 0.9748, 0.634], ["N", 0.9969, 0.8441, 0.9518], ["Si", 0.2986, 0.438, 0.5377], ["O", 0.6043, 0.6076, 0.9012], ["O", 0.0597, 0.0196, 0.7415], ["N", 0.3639, 0.8619, 0.4413], ["N", 0.9907, 0.2791, 0.5138], ["O", 0.3844, 0.5878, 0.8392], ["O", 0.7002, 0.133, 0.5291], ["N", 0.798, 0.3221, 0.6588], ["Si", 0.3053, 0.75, 0.785], ["N", 0.1584, 0.5206, 0.8696], ["O", 0.7831, 0.4164, 0.7909], ["N", 0.1397, 0.2029, 0.4433], ["O", 0.6297, 0.908, 0.5589], ["O", 0.2192, 0.7488, 0.8265], ["N", 0.281, 0.0992, 0.9174], ["N", 0.0302, 0.6615, 0.6045], ["Si", 0.6995, 0.113, 0.931], ["N", 0.7061, 0.6882, 0.8272], ["Si", 0.9228, 0.0798, 0.7325], ["Si", 0.1161, 0.5396, 0.5921], ["N", 0.5968, 0.5148, 0.4515], ["Si", 0.9996, 0.5435, 0.7012], ["N", 0.0837, 0.0716, 0.9816], ["O", 0.8064, 0.7214, 0.9072], ["O", 0.8742, 0.3714, 0.432], ["Si", 0.0753, 0.4038, 0.85], ["N", 0.7805, 0.2294, 0.9097], ["O", 0.9818, 0.2775, 0.9563], ["Si", 0.6099, 0.6755, 0.7894], ["N", 0.702, 0.7436, 0.7465], ["N", 0.8651, 0.092, 0.8382], ["O", 0.7074, 0.9155, 0.6884], ["N", 0.932, 0.8569, 0.6099], ["N", 0.6513, 0.2207, 0.8061], ["N", 0.8971, 0.6668, 0.6831], ["N", 0.4798, 0.4978, 0.9659], ["Si", 0.3162, 0.2407, 0.6726], ["Si", 0.1079, 0.3127, 0.4849], ["N", 0.1814, 0.546, 0.5438], ["O", 0.6031, 0.3477, 0.7342], ["N", 0.1259, 0.6343, 0.9805], ["Si", 0.384, 0.3315, 0.4806], ["Si", 0.1454, 0.5077, 0.757], ["Si", 0.6892, 0.7069, 0.8765], ["Si", 0.6635, 0.905, 0.608], ["Si", 0.7214, 0.1759, 0.5765], ["Si", 0.3862, 0.4134, 0.9378], ["N", 0.7993, 0.0056, 0.761], ["O", 0.9659, 0.8548, 0.8692], ["N", 0.0184, 0.4099, 0.6052], ["N", 0.4067, 0.8036, 0.5315], ["Si", 0.0429, 0.7932, 0.5758], ["N", 0.4804, 0.7527, 0.9524], ["Si", 0.0179, 0.8234, 0.477], ["Si", 0.6976, 0.9029, 0.7394], ["Si", 0.9458, 0.7598, 0.909], ["N", 0.2365, 0.458, 0.9512]]}, "structure_after_r2scan": {"lattice_angstrom": [[10.88, 0.0, 0.0], [0.0, 10.88, 0.0], [0.0, 0.0, 32.401]], "sites_fractional": [["Si", 0.0632, 0.0608, 0.4315], ["Si", 0.2565, 0.2598, 0.4086], ["Si", 0.9897, 0.4674, 0.4235], ["Si", 0.2531, 0.7678, 0.4257], ["Si", 0.4802, 0.9583, 0.4341], ["Si", 0.7704, 0.2704, 0.4172], ["Si", 0.487, 0.4711, 0.4171], ["Si", 0.7936, 0.768, 0.4174], ["Si", 0.1219, 0.3814, 0.3718], ["Si", 0.387, 0.1104, 0.381], ["Si", 0.1312, 0.8933, 0.38], ["Si", 0.3689, 0.6261, 0.3812], ["Si", 0.629, 0.3704, 0.3732], ["Si", 0.8909, 0.1219, 0.3831], ["Si", 0.6279, 0.8751, 0.3845], ["Si", 0.8886, 0.616, 0.3794], ["Si", 0.9984, 0.2464, 0.3354], ["Si", 0.2568, 0.0022, 0.3359], ["Si", 0.0056, 0.7562, 0.3382], ["Si", 0.2529, 0.5069, 0.3349], ["Si", 0.4987, 0.2432, 0.3359], ["Si", 0.7544, 0.0006, 0.34], ["Si", 0.5012, 0.7501, 0.3396], ["Si", 0.754, 0.5033, 0.3357], ["Si", 0.125, 0.125, 0.2938], ["Si", 0.375, 0.375, 0.2938], ["Si", 0.125, 0.625, 0.2938], ["Si", 0.375, 0.875, 0.2938], ["Si", 0.625, 0.125, 0.2938], ["Si", 0.875, 0.375, 0.2938], ["Si", 0.625, 0.625, 0.2938], ["Si", 0.875, 0.875, 0.2938], ["Si", 0.0, 0.0, 0.2518], ["Si", 0.25, 0.25, 0.2518], ["Si", 0.0, 0.5, 0.2518], ["Si", 0.25, 0.75, 0.2518], ["Si", 0.5, 0.0, 0.2518], ["Si", 0.75, 0.25, 0.2518], ["Si", 0.5, 0.5, 0.2518], ["Si", 0.75, 0.75, 0.2518], ["Si", 0.125, 0.375, 0.2099], ["Si", 0.375, 0.125, 0.2099], ["Si", 0.125, 0.875, 0.2099], ["Si", 0.375, 0.625, 0.2099], ["Si", 0.625, 0.375, 0.2099], ["Si", 0.875, 0.125, 0.2099], ["Si", 0.625, 0.875, 0.2099], ["Si", 0.875, 0.625, 0.2099], ["Si", 0.0, 0.25, 0.1679], ["Si", 0.25, 0.0, 0.1679], ["Si", 0.0, 0.75, 0.1679], ["Si", 0.25, 0.5, 0.1679], ["Si", 0.5, 0.25, 0.1679], ["Si", 0.75, 0.0, 0.1679], ["Si", 0.5, 0.75, 0.1679], ["Si", 0.75, 0.5, 0.1679], ["Si", 0.125, 0.125, 0.1259], ["Si", 0.375, 0.375, 0.1259], ["Si", 0.125, 0.625, 0.1259], ["Si", 0.375, 0.875, 0.1259], ["Si", 0.625, 0.125, 0.1259], ["Si", 0.875, 0.375, 0.1259], ["Si", 0.625, 0.625, 0.1259], ["Si", 0.875, 0.875, 0.1259], ["Si", 0.9936, 0.0034, 0.0855], ["Si", 0.2521, 0.2499, 0.0836], ["Si", 0.998, 0.5007, 0.0826], ["Si", 0.2489, 0.7469, 0.0855], ["Si", 0.4951, 0.004, 0.0827], ["Si", 0.7407, 0.2617, 0.083], ["Si", 0.4984, 0.5026, 0.0811], ["Si", 0.7459, 0.7531, 0.0814], ["Si", 0.1223, 0.3665, 0.0419], ["Si", 0.3663, 0.1243, 0.0382], ["Si", 0.1204, 0.8742, 0.0479], ["Si", 0.367, 0.6276, 0.0402], ["Si", 0.6189, 0.3826, 0.0349], ["Si", 0.8699, 0.1327, 0.0451], ["Si", 0.6133, 0.8782, 0.0385], ["Si", 0.8817, 0.6351, 0.0399], ["Si", 0.0206, 0.2142, 0.9999], ["Si", 0.2223, 0.9955, 0.9996], ["Si", 0.0308, 0.75, 0.9961], ["Si", 0.2167, 0.5186, 0.0008], ["Si", 0.5136, 0.227, 0.9946], ["Si", 0.7346, 0.0249, 0.0024], ["Si", 0.4376, 0.7977, 0.0002], ["Si", 0.7524, 0.5219, 0.9949], ["Si", 0.4562, 0.0962, 0.6053], ["O", 0.0964, 0.991, 0.8208], ["N", 0.1603, 0.2644, 0.6633], ["N", 0.6322, 0.4256, 0.5402], ["N", 0.1434, 0.7235, 0.4614], ["N", 0.5694, 0.2197, 0.5933], ["N", 0.4636, 0.7611, 0.786], ["N", 0.2492, 0.3152, 0.5071], ["N", 0.3143, 0.8856, 0.975], ["Si", 0.3937, 0.5155, 0.7957], ["Si", 0.6565, 0.5988, 0.6289], ["Si", 0.7527, 0.6716, 0.7044], ["O", 0.0114, 0.6284, 0.9143], ["O", 0.0661, 0.0412, 0.6325], ["Si", 0.7636, 0.1755, 0.6646], ["N", 0.2763, 0.5935, 0.7671], ["Si", 0.9727, 0.9992, 0.9495], ["O", 0.492, 0.2349, 0.4927], ["N", 0.4025, 0.0221, 0.5617], ["N", 0.4073, 0.4767, 0.5026], ["N", 0.0727, 0.4797, 0.469], ["N", 0.6274, 0.1239, 0.9792], ["N", 0.5318, 0.5129, 0.6144], ["N", 0.3471, 0.3634, 0.8006], ["N", 0.5416, 0.9572, 0.736], ["N", 0.8895, 0.2142, 0.7628], ["N", 0.6161, 0.1561, 0.6856], ["Si", 0.1612, 0.153, 0.8938], ["Si", 0.991, 0.2811, 0.5641], ["N", 0.9437, 0.3425, 0.8773], ["Si", 0.9819, 0.9861, 0.8518], ["N", 0.1731, 0.272, 0.8603], ["O", 0.3751, 0.4087, 0.8878], ["Si", 0.8767, 0.6952, 0.6255], ["Si", 0.91, 0.3727, 0.7709], ["N", 0.7103, 0.7547, 0.6218], ["O", 0.6661, 0.6401, 0.9826], ["N", 0.8842, 0.8191, 0.4525], ["N", 0.2885, 0.9071, 0.7705], ["O", 0.3914, 0.8854, 0.8879], ["Si", 0.4521, 0.9184, 0.7772], ["O", 0.6314, 0.8444, 0.8853], ["N", 0.8836, 0.0783, 0.6818], ["Si", 0.5393, 0.3801, 0.5783], ["Si", 0.7842, 0.1323, 0.7932], ["Si", 0.8905, 0.1934, 0.8763], ["N", 0.7698, 0.0542, 0.6133], ["N", 0.8132, 0.0161, 0.9535], ["N", 0.3219, 0.1314, 0.6334], ["N", 0.3763, 0.3834, 0.5799], ["Si", 0.3251, 0.3201, 0.8514], ["N", 0.2263, 0.5025, 0.6312], ["Si", 0.5199, 0.2755, 0.7017], ["Si", 0.1625, 0.152, 0.6241], ["O", 0.2211, 0.1529, 0.7795], ["Si", 0.524, 0.9306, 0.872], ["Si", 0.5627, 0.4888, 0.5012], ["O", 0.648, 0.5966, 0.6812], ["N", 0.4215, 0.202, 0.8581], ["N", 0.546, 0.9989, 0.4821], ["Si", 0.8727, 0.3481, 0.9284], ["Si", 0.5774, 0.0023, 0.685], ["N", 0.0408, 0.428, 0.7973], ["Si", 0.3836, 0.4564, 0.6271], ["N", 0.0223, 0.7471, 0.5245], ["N", 0.4216, 0.3546, 0.6664], ["O", 0.9031, 0.4485, 0.7277], ["Si", 0.504, 0.9271, 0.5294], ["N", 0.5163, 0.9894, 0.8218], ["Si", 0.9203, 0.0007, 0.6344], ["Si", 0.1683, 0.013, 0.7766], ["N", 0.2541, 0.696, 0.9083], ["Si", 0.3487, 0.8046, 0.9285], ["Si", 0.3103, 0.894, 0.5567], ["N", 0.3729, 0.3549, 0.4292], ["O", 0.1115, 0.2008, 0.5805], ["N", 0.3822, 0.2097, 0.7221], ["Si", 0.6109, 0.1437, 0.4897], ["Si", 0.638, 0.3811, 0.7823], ["O", 0.0593, 0.9726, 0.473], ["Si", 0.1072, 0.6131, 0.4998], ["N", 0.4418, 0.2597, 0.9481], ["N", 0.8, 0.5467, 0.6146], ["N", 0.0136, 0.0805, 0.8974], ["Si", 0.108, 0.4104, 0.6535], ["N", 0.8404, 0.2785, 0.5809], ["Si", 0.4189, 0.1548, 0.9094], ["Si", 0.2492, 0.6372, 0.8593], ["O", 0.6955, 0.1942, 0.4523], ["N", 0.5691, 0.0752, 0.8956], ["N", 0.8116, 0.4565, 0.9545], ["Si", 0.5565, 0.6134, 0.9484], ["Si", 0.8484, 0.3961, 0.6181], ["O", 0.1764, 0.8709, 0.5759], ["Si", 0.1532, 0.5818, 0.9267], ["Si", 0.2899, 0.2723, 0.7601], ["Si", 0.5469, 0.1384, 0.8378], ["N", 0.5498, 0.5175, 0.7863], ["O", 0.2002, 0.3745, 0.7376], ["N", 0.5345, 0.9748, 0.6342], ["N", 0.9941, 0.8419, 0.9522], ["Si", 0.2983, 0.4369, 0.5382], ["O", 0.6012, 0.6046, 0.9007], ["O", 0.0556, 0.0157, 0.7423], ["N", 0.3641, 0.864, 0.4374], ["N", 0.9901, 0.2773, 0.5142], ["O", 0.3789, 0.5865, 0.8399], ["O", 0.6986, 0.1327, 0.5297], ["N", 0.7954, 0.3215, 0.6593], ["Si", 0.3027, 0.7473, 0.7855], ["N", 0.1528, 0.5195, 0.8704], ["O", 0.7797, 0.4153, 0.792], ["N", 0.1396, 0.202, 0.4427], ["O", 0.6256, 0.9058, 0.5591], ["O", 0.2139, 0.7458, 0.8263], ["N", 0.2775, 0.094, 0.9172], ["N", 0.0273, 0.6607, 0.6034], ["Si", 0.6958, 0.1103, 0.9316], ["N", 0.7037, 0.6892, 0.8274], ["Si", 0.9194, 0.0784, 0.7333], ["Si", 0.1155, 0.5397, 0.5926], ["N", 0.5945, 0.5145, 0.452], ["Si", 0.9962, 0.541, 0.7026], ["N", 0.0817, 0.0705, 0.9819], ["O", 0.8035, 0.7182, 0.9075], ["O", 0.8727, 0.3723, 0.4315], ["Si", 0.0714, 0.4012, 0.8508], ["N", 0.7766, 0.2262, 0.9099], ["O", 0.9814, 0.2758, 0.9558], ["Si", 0.6059, 0.674, 0.7903], ["N", 0.6984, 0.7414, 0.7468], ["N", 0.8616, 0.0874, 0.8386], ["O", 0.7054, 0.9155, 0.6887], ["N", 0.932, 0.8566, 0.6113], ["N", 0.648, 0.2184, 0.807], ["N", 0.8975, 0.6637, 0.6839], ["N", 0.4811, 0.4919, 0.9653], ["Si", 0.3144, 0.2397, 0.6734], ["Si", 0.1067, 0.3121, 0.4853], ["N", 0.1802, 0.5443, 0.544], ["O", 0.6018, 0.3457, 0.7354], ["N", 0.1252, 0.6339, 0.9816], ["Si", 0.3835, 0.3314, 0.4809], ["Si", 0.1428, 0.5033, 0.7584], ["Si", 0.6863, 0.7052, 0.8768], ["Si", 0.6612, 0.9041, 0.6083], ["Si", 0.7203, 0.1759, 0.5773], ["Si", 0.3832, 0.4093, 0.9382], ["N", 0.7951, 0.0045, 0.761], ["O", 0.9636, 0.8503, 0.8695], ["N", 0.0173, 0.4098, 0.6059], ["N", 0.4001, 0.8087, 0.5281], ["Si", 0.0405, 0.7942, 0.5763], ["N", 0.4761, 0.7473, 0.9522], ["Si", 0.0198, 0.8241, 0.4773], ["Si", 0.6941, 0.9001, 0.7396], ["Si", 0.9427, 0.7567, 0.9096], ["N", 0.235, 0.4575, 0.9516]]}, "definitions": "The barrier for holes is the channel's valence edge less the insulator's, and that for electrons is the insulator's conduction edge less the channel's. By our own rule, the glass's valence edge passes over one filled level for every 20 anions, which in oxides usually puts it 0.2 to 0.7 eV under the highest, and with nitrogen can put it further. Its conduction edge passes over up to as many empty levels that are spread over fewer than ten atoms.", "notes_on_the_results": {"why_null": "Most of this design's stacks have no gap, so charge can cross their interfaces and pin the line-up. The mean barriers are left null, as are those of each stack with no gap."}, "run_times": ["r²SCAN and HSE06 on the channel's crystal in our DFT code (8 atoms): 26 s on 16 vCPUs (Intel Xeon).", "melt, quench and vibrations of the glass with PET-MAD, 6 runs (129 atoms): 2,822 to 3,154 s each on 4 vCPUs (AMD EPYC).", "r²SCAN relaxation of the glass in our DFT code, 5 runs (129 atoms): 83 to 142 s each on 16 vCPUs (AMD EPYC, Intel Xeon).", "levels of the glass in our DFT code, once with HSE06 and twice with dielectric-dependent PBE0, 5 runs (129 atoms): 141 to 441 s each on 16 vCPUs (AMD EPYC, Intel Xeon).", "r²SCAN relaxation of the glass in our DFT code, with no result: 363 s on 16 vCPUs (Intel Xeon).", "melt and quench of the insulator on the channel with PET-MAD, 10 runs (246 atoms): 837 to 1,538 s each on 16 vCPUs (AMD EPYC, Intel Xeon).", "r²SCAN relaxation of the stack in our DFT code, 10 runs (246 atoms): 117 to 325 s each on 16 vCPUs (AMD EPYC, Intel Xeon)."]}